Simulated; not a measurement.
{"material": "amorphous Ge₂₀As₁₉Te₆₁", "family": "infrared chalcogenide glasses", "design": {"base": "Te", "second": "As", "second_percent": 19, "third": "Ge", "third_percent": 20, "fourth": null, "fourth_percent": 0}, "nominal_atomic_percent": {"As": 19.0, "Ge": 20.0, "Te": 61.0}, "method": "One cell of this glass, which learned potentials quenched from the melt and DFT then relaxed. One cell's values scatter about the glass's. The melts were cooled under a load, which was chosen to bring six trial glasses near their measured densities. So fast a quench leaves more disorder than a real glass has, and the composition may really crystallise or unmix. VASP then calculated the cells in r²SCAN+rVV10 at one k-point, without spin. A cell counts as relaxed if no force is over 0.15 eV/Å. A learned potential proposes how the ions follow a strain or a field, and directions in which it slides are pinned. That can leave one cell's modulus a fifth too high. The moduli are Voigt's averages, an upper bound. Neighbours are counted within 0.4 Å of the sum of their covalent radii but not across four-membered rings, and their means are over the atoms. The mean bond length averages each kind of bond's median. The formation energy is from the elements' crystals and molecules, whose runs had their own cutoff and k-meshes, with no correction. The electrons' responses are plain r²SCAN's. The spectrum is of independent electrons on a finer mesh, with the empty bands raised by HSE06's shift. Tauc's line is fitted where α is 100,000 to 400,000 per cm. The index is at 1550 nm, from that spectrum alone. The index leaves out the defects' absorption, below the Tauc gap or under 0.25 eV in r²SCAN. A nearly gapless cell's index can be a fifth from the others'.", "check_against_measurements": {"summary": "Against measurements on chalcogenide films and glasses, this method's mean error, and its root-mean-square error in a change, were: density 3% low and 4% (32 cases, and 1 with no value); Young's modulus 14% low and 20% (32 cases); index 7% high and 11% (18 cases); dielectric constant κ 4% high and 24% (8 cases, and 2 with no value); Tauc gap 22% low and 29% (27 cases). Over amorphous materials of all sorts, they were 1% high and 2% for 50 bond lengths, and 1% high and 13% for 53 coordination numbers. Between like materials the Tauc gap did no better than predicting no change. There were too few cases to judge dielectric constant κ. No formation energy or thermal conductivity was compared.", "properties": {"density": {"bar": "met", "least_change_taken_as_resolved": "10%"}, "Young's modulus": {"bar": "missed, with an error in a change of 20%, against a bar of 13% and 44% for predicting no change", "least_change_taken_as_resolved": "22%"}, "refractive index": {"bar": "missed, with an error in a change of 11%, against a bar of 3.5% and 22% for predicting no change", "least_change_taken_as_resolved": "13%"}, "mean bond length": {"bar": "missed, with an error in a change of 2.7% among films, against a bar of 2% and 22% for predicting no change", "least_change_taken_as_resolved": "4%"}, "mean coordination number": {"bar": "missed, with an error in a change of 13% (15% among films), against a bar of 10% and 69% for predicting no change", "least_change_taken_as_resolved": "17%"}}, "failed": {"Tauc gap, between like materials": "an error in a change of 29%, against a bar of 9% and 24% for predicting no change"}}, "atoms_in_the_cell": {"As": 18, "Ge": 20, "Te": 60}, "density_g_per_cm3": 5.225, "youngs_modulus_gpa": 20.417, "mean_coordination": 2.653, "mean_bond_length_angstrom": 2.645, "formation_energy_ev_per_atom": 0.082, "bulk_modulus_gpa": 16.45, "shear_modulus_gpa": 7.894, "failures": [], "structure_from_the_learned_potential": {"cubic_cell_side_angstrom": 14.69, "positions_angstrom": {"As": [[6.222, 9.635, 7.508], [9.28, 9.554, 5.568], [11.597, 8.876, 5.045], [4.456, 10.839, 6.259], [6.037, 2.823, 12.097], [4.709, 8.587, 9.307], [9.402, 10.442, 9.229], [8.362, 3.303, 2.961], [7.986, 9.16, 14.154], [7.095, 13.607, 11.199], [7.127, 1.34, 3.883], [10.704, 11.945, 10.698], [4.342, 1.066, 11.858], [0.753, 12.689, 4.972], [7.961, 6.752, 0.159], [3.124, 5.752, 7.359], [4.112, 8.865, 4.807], [9.084, 5.406, 5.56]], "Ge": [[13.508, 3.53, 12.986], [11.721, 7.289, 6.933], [0.101, 5.593, 4.765], [1.76, 5.752, 0.972], [10.858, 9.683, 1.982], [10.355, 11.174, 7.114], [9.662, 13.747, 3.413], [2.471, 7.968, 6.409], [7.509, 2.85, 8.386], [0.011, 3.632, 9.482], [2.632, 4.107, 12.128], [11.249, 1.469, 0.976], [9.79, 6.171, 13.213], [4.725, 0.456, 9.504], [9.998, 2.796, 13.893], [13.293, 12.887, 1.438], [4.184, 12.02, 2.52], [10.943, 3.327, 10.469], [4.125, 4.948, 0.618], [1.989, 14.571, 7.963]], "Te": [[2.445, 14.601, 5.411], [11.086, 7.259, 3.014], [13.834, 1.676, 0.483], [5.616, 6.479, 13.643], [5.16, 4.795, 2.985], [7.228, 11.786, 8.615], [8.909, 12.33, 12.56], [5.704, 4.136, 9.804], [0.233, 8.151, 5.116], [14.566, 14.432, 3.162], [13.681, 2.072, 7.577], [2.257, 9.325, 8.622], [12.75, 5.179, 10.424], [13.357, 10.455, 2.267], [8.841, 4.493, 11.466], [10.635, 9.474, 14.1], [1.263, 5.939, 9.24], [10.629, 1.967, 3.514], [6.704, 0.456, 7.827], [12.289, 13.932, 5.228], [0.679, 5.696, 13.28], [2.035, 10.925, 3.529], [4.918, 10.081, 11.431], [14.225, 14.336, 8.783], [3.353, 14.298, 1.419], [5.487, 13.879, 13.3], [0.86, 2.169, 11.493], [12.625, 4.952, 6.101], [5.866, 12.342, 4.551], [0.002, 4.411, 2.43], [2.571, 9.215, 14.104], [10.801, 13.496, 0.909], [8.883, 10.865, 3.277], [9.829, 13.679, 6.673], [7.801, 7.125, 4.002], [5.108, 10.313, 0.866], [2.088, 4.187, 5.61], [10.519, 7.824, 11.352], [12.92, 8.715, 8.772], [5.702, 7.044, 5.887], [11.509, 4.982, 0.063], [6.981, 3.894, 6.054], [3.52, 12.866, 9.207], [4.634, 2.148, 3.517], [2.35, 13.156, 13.747], [0.234, 11.522, 11.482], [9.331, 6.761, 7.834], [10.616, 14.31, 9.447], [10.155, 2.73, 8.059], [14.148, 13.403, 13.589], [1.523, 8.196, 1.729], [12.971, 11.06, 7.213], [11.849, 1.291, 11.787], [7.544, 8.686, 11.576], [3.237, 2.701, 14.407], [7.334, 14.264, 1.972], [0.1, 8.986, 12.479], [3.1, 2.191, 8.401], [8.148, 1.319, 11.624], [7.689, 3.225, 0.475]]}}, "structure_relaxed_by_dft": {"cubic_cell_side_angstrom": 14.923, "positions_angstrom": {"As": [[6.397, 9.793, 7.599], [9.631, 9.871, 5.813], [11.881, 9.124, 5.112], [4.591, 10.971, 6.403], [5.866, 2.801, 12.1], [4.832, 8.743, 9.386], [9.565, 10.557, 9.4], [8.567, 3.423, 2.726], [7.873, 9.251, 14.244], [6.925, 13.759, 11.398], [7.428, 1.505, 3.932], [10.696, 12.081, 10.994], [4.22, 1.001, 11.897], [0.821, 12.587, 4.814], [7.86, 6.886, 0.102], [3.122, 5.832, 7.365], [4.309, 8.96, 4.943], [9.269, 5.504, 5.646]], "Ge": [[13.755, 3.576, 13.239], [12.028, 7.438, 6.957], [0.099, 5.854, 4.753], [1.809, 5.953, 0.93], [10.852, 9.891, 2.03], [10.793, 11.383, 7.411], [9.764, 13.938, 3.63], [2.556, 8.096, 6.47], [7.582, 2.732, 8.386], [14.783, 3.714, 9.65], [2.605, 4.111, 12.255], [11.793, 1.432, 1.312], [9.666, 6.22, 13.405], [4.715, 0.369, 9.543], [10.59, 2.786, 14.605], [13.438, 12.907, 1.345], [4.606, 12.445, 2.647], [10.849, 3.586, 10.793], [4.097, 4.934, 0.565], [1.819, 14.684, 8.107]], "Te": [[2.305, 14.604, 5.533], [11.128, 7.502, 3.155], [14.275, 1.704, 0.569], [5.54, 6.467, 13.812], [5.494, 4.783, 2.764], [7.48, 11.942, 8.657], [8.834, 12.581, 12.79], [5.681, 3.976, 9.689], [0.3, 8.392, 5.234], [14.813, 14.38, 3.096], [13.856, 2.119, 7.719], [2.361, 9.433, 8.722], [12.858, 5.26, 10.713], [13.465, 10.395, 1.901], [8.648, 4.621, 11.641], [10.535, 9.56, 14.377], [1.249, 5.941, 9.331], [10.844, 2.152, 3.619], [6.712, 0.356, 7.81], [12.714, 14.185, 5.242], [0.75, 5.751, 13.453], [2.44, 11.101, 3.377], [5.054, 10.282, 11.47], [14.268, 14.658, 8.993], [3.506, 14.693, 1.636], [5.401, 14.191, 13.582], [0.725, 2.196, 11.647], [12.865, 5.101, 6.055], [6.066, 12.608, 4.87], [14.796, 4.843, 2.36], [2.866, 9.167, 13.874], [10.946, 13.789, 1.105], [9.003, 11.129, 3.516], [10.311, 13.929, 6.969], [7.864, 7.247, 4.251], [5.947, 11.28, 0.79], [2.129, 4.42, 5.471], [10.582, 7.885, 11.638], [13.167, 8.757, 8.932], [5.754, 7.046, 6.124], [11.578, 5.189, 14.903], [7.14, 4.045, 6.165], [3.413, 13.04, 9.361], [4.881, 2.273, 3.764], [2.575, 13.493, 14.233], [14.718, 11.716, 11.831], [9.667, 6.842, 7.893], [10.535, 14.451, 9.76], [10.257, 2.72, 8.393], [14.378, 13.691, 13.873], [1.934, 8.45, 1.505], [13.424, 11.098, 7.474], [11.594, 1.625, 12.436], [7.719, 8.848, 11.614], [3.259, 2.677, 14.539], [7.446, 14.447, 2.212], [0.364, 9.171, 12.642], [3.009, 2.066, 8.465], [7.965, 1.253, 11.768], [8.09, 2.67, 0.247]]}}, "run_times": ["melt and quench on a learned NEP in LAMMPS, and an anneal on PET-MAD-S 1.6, 6 runs (98 to 102 atoms): 970 to 1,020 s each on 4 vCPUs (AMD EPYC).", "r²SCAN+rVV10 relaxation in VASP, 6 runs (98 to 102 atoms): 885 to 1,417 s each on 16 vCPUs (AMD EPYC, Intel Xeon).", "r²SCAN response to a field in VASP, with no result, 3 runs: 61 to 140 s each on 16 vCPUs (AMD EPYC, Intel Xeon).", "r²SCAN+rVV10 elastic constants in VASP, 6 runs (98 to 102 atoms): 889 to 1,583 s each on 16 vCPUs (AMD EPYC, Intel Xeon).", "HSE06 levels in VASP, 4 runs (98 to 102 atoms): 214 to 282 s each on 16 vCPUs (AMD EPYC, Intel Xeon).", "r²SCAN optical spectrum in VASP, 4 runs (98 to 102 atoms): 730 to 879 s each on 16 vCPUs (AMD EPYC, Intel Xeon).", "r²SCAN response to a field in VASP (98 atoms): 3,348 s on 16 vCPUs (AMD EPYC).", "r²SCAN+rVV10 force constants in VASP (98 atoms): 621 s on 16 vCPUs (AMD EPYC)."]}